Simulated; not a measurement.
{"film": "hydrogenated amorphous silicon, with 10% H", "gas": "H₂", "method": "Plane-wave PAW DFT in VASP 6.6.1, at Γ, in fixed periodic cells with one neutral molecule or atom of the gas. The learned potential PET-MAD-S 1.6, with D3, proposed the sites and paths, and chose the optimiser's steps. Any structure here was then relaxed on r²SCAN+rVV10's own forces, with a cutoff of 400 eV and VASP's standard PAW datasets for most non-metals. Those settings also gave the vibrations, and leave multiple bonds such as N₂'s about 1% too long. Energies are single points at those structures, with more accurate datasets and a cutoff of 600 eV, in r²SCAN+rVV10, rev-vdW-DF2, PBE0-D3(BJ) and r²SCAN. The last lacks long-range dispersion, and any of them may prefer another site or path than the first's. Spin is assumed to be absent. Energies have no zero-point or thermal term, unless they say so.", "cells": "The film is modelled by 6 periodic cells, with no surface, which were chosen from 20 for a low energy, a wide gap and few dangling bonds. First learned NEP potentials quenched them from the melt at a median of about 20 K/ps and a chosen density, with springs against gas molecules, and the learned PET-MAD-S 1.6 annealed those. r²SCAN, in an earlier build of our DFT code, then aged each by keeping whichever of over 100 local disturbances lowered it, and r²SCAN+rVV10 relaxed it to zero stress. This case tried 5 of them, with their atoms relaxed again in VASP.", "check_against_measurements": "This case has no verdict of its own. r²SCAN+rVV10's medians, with zero-point energy, were compared with measurements by marks that were set beforehand. For He, Ne, H₂, O₂, Ar and N₂ in plain, melt-quenched amorphous SiO₂ they're 0.07 eV from silica glass's heats of solution on average, and five bind too strongly. That passes the mark of 0.1 eV, but is 64% of their mean size, so it shows little more than that they're small. SiO₂ of ordinary density that was built by bond switching does the same.", "known_errors": "These are in r²SCAN+rVV10, with percentages of the values' mean size. A case's cells scatter by 0.12 eV (33%) on average, as a standard deviation, so a median of five is itself rough. In cells of 22 films, nearly all of light elements, eight k-points, relaxing at the final settings, or single points in a second code (our DFT code) each moved the value by at most 0.006 eV (under 2%) on average, as did eight copies of the cell with one molecule, in the learned potential. A harder search from another seed found a site more than 0.05 eV lower in 1 of 30 cells, by 0.38 eV (57% of that one).", "film_alone": {"atoms_in_a_cell": {"H": 12, "Si": 108}, "density_g_per_cm3": 2.16, "median_gap_at_Γ_eV": {"r²SCAN+rVV10": 1.17, "rev-vdW-DF2": 1.01, "PBE0-D3(BJ)": 2.23, "r²SCAN": 1.18}}, "definitions": "A cell's energy of solution is that of moving one molecule or atom from the vacuum to the lowest site found in that cell, and is negative where it binds. The gas has to stay whole, with no new covalent bond, though it may bind to a metal's ion, and H₂O, NH₃, HF and H₂ to any cation. The potential relaxed it from dozens of starts in each cell, and r²SCAN+rVV10 from the lowest few of those. A real film also has rare sites that cells so small lack, which could hold the first of a gas more tightly. The gas's vibrations are harmonic, with the film held. One whose force constant is negative or under 0.05 eV/Å² is listed as soft, and is raised to that wherever it's used. The film's strain energy is that of its atoms as they stand, with the gas taken away, minus the relaxed film's. Two of the film's atoms count as bonded up to 0.33 Å beyond their covalent radii's sum, but not a metal to a metal, Si or Ge, nor two cations that only share an edge. A bond is listed as broken or made only if their distance also changes by more than 0.5 Å.", "cells_with_a_value": 5, "free_gas_in_r²SCAN+rVV10": {"bonds_Å": [0.742], "wavenumbers_per_cm": [4400]}, "median_energy_of_solution_eV": {"r²SCAN+rVV10": -0.01, "rev-vdW-DF2": -0.01, "PBE0-D3(BJ)": -0.09, "r²SCAN": 0.09}, "methods_with_dispersion_agree": {"on_the_sign": true, "spread_eV": 0.08}, "r²SCAN+rVV10's_median_with_the_gas's_zero-point_energy_eV": 0.05, "by_cell": {"cell 1": {"energy_above_the_free_gas_eV": {"r²SCAN+rVV10": -0.07, "rev-vdW-DF2": -0.07, "PBE0-D3(BJ)": -0.13, "r²SCAN": 0.03}, "r²SCAN+rVV10": {"zero-point_energy_above_the_free_gas's_eV": 0.06, "gas's_wavenumbers_per_cm": ["soft", 130, 190, 210, 380, 4280], "gas's_bonds_Å": [0.75], "nearest_contacts_Å": "H···H 2.17, H···H 2.54, H···H 2.64, H···Si 2.71, H···H 3.16, H···Si 3.31", "gas's_Bader_charge": -0.03, "from_its_centre_to_the_untouched_film's_nearest_atom_Å": 2.32, "film's_largest_move_Å": "H 0.06", "film's_strain_energy_eV": 0.01, "film's_bonds_changed": "none", "gas's_atoms_from_its_centre_Å": "H 0.30 -0.22 0.04; H -0.30 0.22 -0.04", "film's_atoms_within_4_Å_of_that_centre": "H -1.97 -0.59 -1.17; H -2.08 -1.11 1.18; H 0.24 -1.02 -2.47; Si 2.42 0.71 1.44; H -0.21 -2.98 1.49; Si 0.97 0.90 3.29; Si 2.62 2.49 -0.14; Si -3.44 -0.34 -1.11; Si -2.13 2.85 0.76; Si -1.51 2.98 -1.56; Si -2.49 -0.94 2.61; H 2.94 0.38 -2.31; Si -0.60 2.69 2.64; Si -0.50 -0.70 -3.73; Si 0.76 3.57 -1.28; H 1.74 -3.43 -0.75; Si -0.50 -0.85 3.79; Si 3.44 -1.34 1.33"}}, "cell 2": {"energy_above_the_free_gas_eV": {"r²SCAN+rVV10": 0.01, "rev-vdW-DF2": -0.01, "PBE0-D3(BJ)": -0.09, "r²SCAN": 0.12}, "r²SCAN+rVV10": {"zero-point_energy_above_the_free_gas's_eV": 0.07, "gas's_wavenumbers_per_cm": ["soft", 200, 220, 280, 470, 4200], "gas's_bonds_Å": [0.753], "nearest_contacts_Å": "H···Si 2.66, H···Si 2.79, H···Si 2.86, H···Si 3.08, H···Si 3.11, H···Si 3.12", "gas's_Bader_charge": -0.05, "from_its_centre_to_the_untouched_film's_nearest_atom_Å": 2.89, "film's_largest_move_Å": "H 0.08", "film's_strain_energy_eV": 0.01, "film's_bonds_changed": "none", "gas's_atoms_from_its_centre_Å": "H 0.18 0.32 -0.09; H -0.18 -0.32 0.09", "film's_atoms_within_4_Å_of_that_centre": "Si 1.41 1.30 -2.24; Si -1.07 -0.27 2.74; Si 1.24 -1.16 -2.59; Si -2.09 1.63 1.80; Si -1.35 -2.36 1.73; Si 1.74 -2.63 -0.76; Si -2.29 0.63 -2.38; Si 1.88 2.36 1.51; Si -0.70 2.27 -2.41; Si -3.24 1.19 -0.27; Si -0.40 3.21 1.35; Si 0.06 -3.68 0.39; Si -1.02 -1.07 -3.41; Si 2.26 2.87 -0.74; Si 3.51 0.50 1.18; Si 3.22 -1.81 0.84"}}, "cell 3": {"energy_above_the_free_gas_eV": {"r²SCAN+rVV10": -0.13, "rev-vdW-DF2": -0.16, "PBE0-D3(BJ)": -0.16, "r²SCAN": -0.03}, "r²SCAN+rVV10": {"zero-point_energy_above_the_free_gas's_eV": 0.04, "gas's_wavenumbers_per_cm": ["soft", "soft", "soft", 160, 240, 4310], "gas's_bonds_Å": [0.749], "nearest_contacts_Å": "H···H 2.37, H···H 2.76, H···H 2.97, H···Si 3.20, H···Si 3.22, H···H 3.24", "gas's_Bader_charge": -0.02, "from_its_centre_to_the_untouched_film's_nearest_atom_Å": 2.7, "film's_largest_move_Å": "H 0.02", "film's_strain_energy_eV": 0.0, "film's_bonds_changed": "none", "gas's_atoms_from_its_centre_Å": "H 0.04 -0.31 0.20; H -0.04 0.31 -0.20", "film's_atoms_within_4_Å_of_that_centre": "H -0.46 -2.49 1.00; H -1.79 0.52 2.09; H -0.23 -1.64 -2.44; H -2.02 -2.25 -1.41; Si 2.87 1.29 -1.35; H -2.79 -1.20 1.83; Si 1.10 2.35 -2.42; Si -1.21 2.83 -1.80; H 1.64 -2.29 2.22; Si -0.54 -0.67 -3.51; H -3.60 0.54 0.57; Si -2.09 0.97 -2.97; Si -1.70 1.58 3.14; Si 0.60 2.28 3.12"}}, "cell 4": {"energy_above_the_free_gas_eV": {"r²SCAN+rVV10": -0.01, "rev-vdW-DF2": -0.01, "PBE0-D3(BJ)": -0.07, "r²SCAN": 0.09}, "r²SCAN+rVV10": {"zero-point_energy_above_the_free_gas's_eV": 0.06, "gas's_wavenumbers_per_cm": ["soft", "soft", 190, 230, 380, 4350], "gas's_bonds_Å": [0.746], "nearest_contacts_Å": "H···H 2.27, H···H 2.39, H···H 2.51, H···H 2.65, H···Si 2.97, H···Si 3.14", "gas's_Bader_charge": -0.02, "from_its_centre_to_the_untouched_film's_nearest_atom_Å": 2.29, "film's_largest_move_Å": "H 0.10", "film's_strain_energy_eV": 0.01, "film's_bonds_changed": "none", "gas's_atoms_from_its_centre_Å": "H 0.30 -0.12 0.19; H -0.30 0.12 -0.19", "film's_atoms_within_4_Å_of_that_centre": "H 0.59 0.88 -2.14; H -2.09 -1.26 0.91; H 2.53 -0.37 1.00; H -2.23 0.81 -1.88; Si -1.93 -0.84 2.34; Si 2.20 -0.28 2.46; Si 0.25 -1.41 3.05; Si -0.25 2.76 1.99; Si 0.83 0.05 -3.36; Si 0.54 3.55 -0.22; Si 1.00 -3.41 -0.60; Si 0.67 -2.27 -2.83; Si -2.11 1.41 2.82; H 3.19 1.88 -0.89; H -2.40 -2.87 -0.93; Si 0.25 -3.42 1.82"}}, "cell 5": {"energy_above_the_free_gas_eV": {"r²SCAN+rVV10": 0.16, "rev-vdW-DF2": 0.15, "PBE0-D3(BJ)": 0.24, "r²SCAN": 0.26}, "r²SCAN+rVV10": {"zero-point_energy_above_the_free_gas's_eV": 0.06, "gas's_wavenumbers_per_cm": [140, 210, 220, 250, 290, 4270], "gas's_bonds_Å": [0.75], "nearest_contacts_Å": "H···H 2.24, H···H 2.34, H···H 2.56, H···H 2.59, H···H 2.63, H···H 2.66", "gas's_Bader_charge": -0.02, "from_its_centre_to_the_untouched_film's_nearest_atom_Å": 2.51, "film's_largest_move_Å": "H 1.49", "film's_strain_energy_eV": 0.23, "part_of_that_which_stays_once_the_film_is_relaxed_without_the_gas_eV": 0.23, "film's_bonds_changed": {"broken": {"Si–H": 1, "Si–Si": 2}, "made": {"Si–H": 1, "Si–Si": 1}}, "gas's_atoms_from_its_centre_Å": "H 0.10 0.03 -0.36; H -0.10 -0.03 0.36", "film's_atoms_within_4_Å_of_that_centre": "H 0.53 -2.22 0.91; H 0.06 1.54 1.95; H -1.87 -1.58 -0.86; H 0.49 2.55 -0.10; H 2.68 0.51 -0.42; H -1.77 -1.29 2.00; H -2.41 2.01 0.19; Si -0.37 1.04 -3.14; H 3.10 -1.34 0.00; Si 0.58 3.61 -1.16; Si -3.13 -1.54 -1.66; Si 0.78 -3.61 1.38; Si 0.00 2.58 3.02"}}}, "run_times": ["r²SCAN+rVV10 relaxation and vibrations of the free gas, in VASP (2 atoms): 198 s on 16 vCPUs (AMD EPYC).", "single points in r²SCAN+rVV10, then rev-vdW-DF2, then r²SCAN, then PBE0-D3(BJ), in VASP, 16 runs (2 to 122 atoms): 162 to 3,192 s each on 16 vCPUs (AMD EPYC, Intel Xeon).", "r²SCAN+rVV10 relaxation of the film alone, in VASP, 6 runs (120 atoms): 241 to 416 s each on 16 vCPUs (AMD EPYC, Intel Xeon).", "the search for sites and paths with the learned potential PET-MAD-S 1.6, 5 runs (122 atoms): 2,631 to 8,826 s each on 16 vCPUs (AMD EPYC).", "r²SCAN+rVV10 relaxation of the gas at a site, in VASP, 15 runs (122 atoms): 186 to 773 s each on 16 vCPUs (AMD EPYC, Intel Xeon).", "r²SCAN+rVV10 search for the saddle at a top, in VASP, 32 runs (122 atoms): 338 to 2,385 s each on 16 vCPUs (AMD EPYC, Intel Xeon).", "r²SCAN+rVV10 relaxations from both sides of the highest top, in VASP, 5 runs (122 atoms): 1,162 to 2,992 s each on 16 vCPUs (AMD EPYC, Intel Xeon).", "single points in r²SCAN+rVV10, in VASP, 10 runs (120 atoms): 309 to 778 s each on 16 vCPUs (AMD EPYC, Intel Xeon).", "r²SCAN+rVV10 vibrations of the gas in the held film, in VASP, 10 runs (122 atoms): 713 to 1,314 s each on 16 vCPUs (AMD EPYC, Intel Xeon)."]}